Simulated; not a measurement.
{"formula": "Cs4ScPu3S8", "space_group": "R-3m", "property": "magnetic ordering temperature, exchange couplings and magnons", "method": {"name": "r²SCAN+rVV10 fit to collinear orders' energies, with a classical Monte Carlo", "program": "The DFT code and UppASD 6.0.2", "known_error": "Our tests had too few crystals with such spins to give its error."}, "notes": ["These values belong to the calculated collinear order, which may well not be the real one, and another order would have others.", "The couplings are from the energies of collinear orders, with the relaxed crystal held. 11 runs were made, in cells of up to 32 atoms. The k-meshes have 24 to 50 points.", "The Curie–Weiss temperature is much rougher than an ordering temperature, and can have the wrong sign where couplings compete.", "With the same couplings, quantum spins S would have mean-field and Curie–Weiss temperatures (S + 1)/S times as large as these classical ones.", "The remaining notes are on the crystal's structure and ground state.", "A partly filled 5f shell has several states in r²SCAN, and a calculation can end in one that is up to 0.1 eV per atom above the lowest, with another gap and another ranking of the magnetic orders.", "r²SCAN puts the filled 5f levels of plutonium too high and the empty ones too low, so the real gap may be much wider than r²SCAN's.", "With spin–orbit coupling a gap in r²SCAN+rVV10 is usually too narrow, so it needn't be nearer the real one than the gap without.", "r²SCAN+rVV10 can choose the wrong magnetic order, or give one to a crystal that really has none."], "caution": "Some of these results are doubtful; see the notes after them.", "structure": {"cell": {"a": 8.183, "c": 23.955}, "sites": [["Cs", "3a", 0, 0, 0], ["Cs", "9e", 0.5, 0, 0], ["Sc", "3b", 0, 0, 0.5], ["Pu", "9d", 0.5, 0, 0.5], ["S", "6c", 0, 0, 0.229], ["S", "18h", 0.1587, 0.8413, 0.5598]], "relaxed_in": "r²SCAN+rVV10", "starting_structure": "a calculated one from the Alexandria database"}, "values": {"curie_temperature_K": null}, "ground_state": {"method": "r²SCAN+rVV10", "program": "dft", "energy_above_hull_meV_per_atom": 9, "magnetic_order": "ferromagnetic", "kind_of_order_is_decided_in_this_method": false}, "notes_on_the_results": {"notes": ["Because of the f moments of Pu, none of the figures below is given as a value.", "They are fitted to E = −Σ J e·e over pairs of unit vectors, so a positive J favours parallel spins. There are 5 couplings, out to 8.3 Å, which take in those of longer bonds. Of the couplings, 3 are too small to tell from none, and taken as none. The fit misses the energies by 0.78 meV per spin, where those energies span 28 meV per spin. So large a misfit could hide weak couplings that matter, so the results are rough. The spins are Pu 5.0 μB, by the orders' net moments. Spin–orbit coupling is left out, and the functional describes the f moments of Pu badly, so what follows may be far from the truth.", "The chief couplings in meV, each with the first atom's number of such neighbours: Pu–Pu +9.4 (4 at 4.09 Å), +1.1 (2 at 8.18 Å).", "All of one atom's couplings add up to: Pu +39.9 meV.", "In the model this order is stable against every small turn, so no spiral, canting or other order lies lower.", "In a classical Monte Carlo (UppASD) it orders at 65 K, against 154 K in mean field. In one direction its order has next to no stiffness, since its layers or chains are hardly coupled or since couplings cancel, and a lone layer or chain of such spins never quite orders. So the Monte Carlo's figure is only an estimate: the temperature at which the order spreads across the finite sample that was simulated, or across one of its layers. Whether and where the real crystal orders would depend on its anisotropy and on quantum fluctuations, which are left out. The Curie–Weiss temperature is +154 K for these classical spins.", "Magnons, by UppASD's linear spin-wave theory without anisotropy: their band is 24 meV wide, and some spins twist almost freely, at least in one direction, so no stiffness is given for the long waves.", "The remaining notes are on the crystal's structure and ground state.", "The ground state's moments on plutonium are the spins alone, without the orbital moments that spin–orbit coupling brings. The real moments on plutonium, and their order, may be quite different, or they may vanish.", "The magnetic order is undecided, since the lowest states are too close to rank with confidence."]}, "run_times": {"this_property": ["r²SCAN+rVV10 single point, 11 runs (spin-polarised): from 43 s (16 atoms, 50 k-points) to 26 min (32 atoms, 24 k-points) on 16 vCPUs, summing to 65 min.", "UppASD, classical Heisenberg Monte Carlo temperature scan with the model's ground state and spin waves (3 spins and 9 couplings per cell, supercells of some thousands of spins): 25 s on 16 vCPUs (Intel Xeon).", "Together these used 18 vCPU-hours."]}}